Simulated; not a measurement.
{"formula": "MgCrRu2", "space_group": "P4/mmm", "property": "magnetic ground state among collinear orders", "method": {"name": "r²SCAN", "program": "dft", "known_error": "On metals of V to Ni other than oxides and halides in our tests, it told rightly whether a magnet has a net moment or is an antiferromagnet in 82 of 96, made strong magnets' net moments 14% too large on average, and gave moments to 13 of 22 that have no magnetic order. Its competing phases and elements may have used any of our builds. Put on one zero, their energies agreed within 0.13 meV per atom in nine of ten, but about one magnetic run in fifty ended in another state."}, "notes": ["The moments are spins alone, and a site's is that within a sphere whose radius is about 0.4 of its atom's shortest bond.", "r²SCAN puts the magnetic metals Cr, Fe and Co too low in energy beside many of their compounds, so one that has been made can seem unstable, most of all where that element is among its competing phases.", "Plain r²SCAN's moments in the antiferromagnetic metals that we tested were about right where the measured ones are large, but 1 to 2 μB too high where those are about 2 μB or less. Plain r²SCAN also gives moments, small or large, to many metals that have no magnetic order."], "caution": "Some of these results are doubtful; see the notes after them.", "structure": {"cell": {"a": 2.951, "c": 6.326}, "sites": [["Mg", "1a", 0, 0, 0], ["Cr", "1b", 0, 0, 0.5], ["Ru", "2h", 0.5, 0.5, 0.2746]], "relaxed_in": "r²SCAN", "starting_structure": "a calculated one from the Alexandria database"}, "values": {"magnetic_order": "antiferromagnetic", "kind_of_order_is_decided_in_this_method": false, "net_moment_μB_per_formula_unit": 0.0, "site_moments_μB": {"Cr": [1.22, -1.22], "Ru": [0.2, -0.2]}, "list_of_orders": [{"order": "the ground state's order (spins opposed in none of the Cr–Cr pairs at 2.95 Å and all at 6.35 Å)", "energy_meV_per_magnetic_atom": -2.2}, {"order": "spins opposed in none of the Cr–Cr pairs at 2.95 Å and half at 6.35 Å", "energy_meV_per_magnetic_atom": -0.2}, {"order": "parallel spins", "energy_meV_per_magnetic_atom": 0}, {"order": "spins opposed in half of the Cr–Cr pairs at 2.95 Å and all at 6.35 Å", "energy_meV_per_magnetic_atom": 6.5}, {"order": "spins opposed in all of the Cr–Cr pairs at 2.95 Å and all at 6.35 Å", "energy_meV_per_magnetic_atom": 23}]}, "ground_state": {"method": "r²SCAN", "program": "dft", "energy_above_hull_meV_per_atom": 117}, "notes_on_the_results": {"notes": ["By their coarse meshes of k-points, the list's energies can be several meV off.", "The magnetic order is undecided, since the lowest states are too close to rank with confidence. One of them has a net moment of 0.7 μB per formula unit, and the values are for another. Spins are parallel out to 5.90 Å, and opposed in all of the Cr–Cr pairs at 6.33 Å and in none at 6.60 Å. The spins form alternating (001) layers, 6.3 Å apart.", "This is the lowest state found from 14 collinear starts. The list's distances and energies, per Cr, are from rougher runs with fewer k-points, on the structure relaxed from parallel spins. With the two compared states relaxed and with the full k-points, this state lies 2.7 meV per Cr below parallel spins. The list leaves out further states, from +12.1 up."]}}